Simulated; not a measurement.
{"reaction": "RhCp(chd) → Rh(chd) + Cp", "what": "Loss of Cp from (1,3-cyclohexadiene)(cyclopentadienyl)rhodium as a radical, in the gas", "ligands": {"Cp": "cyclopentadienyl", "chd": "1,3-cyclohexadiene"}, "about": "Each species is calculated as one uncharged molecule in vacuum, in its lowest form found, whatever its form in a real solid, liquid or vapour. Molecules are chosen to fill series, and some have never been made.", "series": ["Loss of Cp from MCp(chd) as a radical, in the gas", "Loss of X from Rh(chd)X as a radical, in the gas", "Loss of Cp from RhCpZ (Z neutral) as a radical, in the gas"], "method": {"program": "The DFT code, in Gaussian basis sets, with all electrons and scalar relativity (X2C).", "structures": "Shapes, conformers and spins were searched with the learned potential OrbMol-v2. The lowest few of each spin were then relaxed in PBE0-D3(BJ), which also gave the harmonic vibrations. That used x2c-TZVPPall on C and H, and the energies' basis on other atoms.", "energies": "Single points on those structures, each with a search for lower electronic states, in x2c-TZVPPall (quadruple zeta from K on) with added diffuse functions, and with no counterpoise correction. Open shells are unrestricted, and so is a singlet where that lowers it. Each species has the spin that is lowest in ωB97M-V, which is the main method. ωB97M(2) is a double hybrid. Its second-order term can fail badly for a partly filled d shell, above all in the first row.", "CCSD(T)": "On restricted Hartree–Fock orbitals, in x2c-TZVPPall, plus MP2's change on going to x2c-QZVPPall with added diffuse functions. Hf to Hg instead have cc-pwCVTZ-PP and cc-pwCVQZ-PP, with core potentials. The valence is correlated, with any shells just under it, and the rest is frozen. It isn't extrapolated to a complete basis.", "thermal_terms": "An ideal gas at 1 bar, of rigid rotors with PBE0-D3(BJ)'s unscaled harmonic vibrations. The entropy of modes under about 100 cm⁻¹ is damped by Grimme's formula. Only one conformer counts, so entropies and free energies of floppy molecules are rough. All the methods share these terms, and the spin–orbit shift.", "charges_and_bond_orders": "Intrinsic charges and spin populations come from the DFT code's own form of intrinsic atomic orbitals, and bond orders are Wiberg–Mayer indices in similar orbitals.", "spin_orbit_coupling": "Its shift is that of self-consistent two-component PBE0, in a triple-zeta basis with spin–orbit core potentials on heavy atoms. A light degenerate radical has its first-order lowering instead, and a free F, Cl or Br atom has its hydride's shift plus that lowering (an atom's from the DFT code's built-in PBE atom)."}, "check_against_measurements": "This reaction counts as unchecked, as the check had too few cases like it. On 30 measured transition metals' bond enthalpies (nearly all to F, Cl or methyl, and none of them to Zr or Hf), ωB97M-V is off by a mean of 18 kJ/mol (4.8%), and passes the marks that were set beforehand.", "check_of_the_search": "Of 139 random reactions that were searched again, with 2.5 times the effort and other random starts, 0 of 263 species and 2 of 32 saddles came out over 4 kJ/mol lower. The largest fall in a barrier was 41 kJ/mol (13%). The reaction enthalpies moved by a mean of 0.1 kJ/mol (0.04%). That leaves out 1 whose repeat hadn't ended.", "doubts": ["Some of these results are doubtful; see the notes after them."], "products_less_reactants": {"enthalpy_at_298_K_kJ_per_mol": {"ωB97M-V": 435.7, "PBE0-D3(BJ)": 439.4, "r²SCAN-D4": 443.7, "ωB97M(2)": 490.4, "CCSD(T)": 474.1}, "agreement": "The 5 values agree on its sign. They span 55 kJ/mol, or 13% of ωB97M-V's.", "its_parts_kJ_per_mol": {"ωB97M-V electronic energy": 452.2, "spin–orbit shift": -0.5, "PBE0-D3(BJ) zero-point energy": -21.6, "heating to 298 K": 5.6}, "PBE0-D3(BJ)_entropy_at_298_K_J_per_mol_K": 217, "ωB97M-V_Gibbs_energy_at_1_bar_kJ_per_mol": {"298 K": 371, "500 K": 327, "700 K": 284}, "D3(BJ)_dispersion's_part_of_PBE0's_value_kJ_per_mol": 18.9}, "the_broken_bond_in_PBE0-D3(BJ)": {"ligand": "Cp", "binds": "by 5 of its 5 possible donor atoms", "distances_Å": {"Rh–C": [2.205, 2.206, 2.224, 2.23, 2.275]}, "sum_of_those_bonds'_orders": 1.14, "ligand's_intrinsic_charge_e": -0.39, "ligand's_Bader_charge_e": -0.26, "electronic_energy_to_part_the_unrelaxed_fragments_kJ_per_mol": 489, "their_relaxation_afterwards_kJ_per_mol": {"the rest": -18, "the ligand": -14}}, "ceilings_on_the_rate": {"method": "A rough ceiling, as no path was searched: the equilibrium constant, times the rate at which the two products would rejoin if every collision of hard spheres 5 Å across did so, and at most kT/h. A barrier to rejoining, a change of spin or the need to line up makes the real rate lower, perhaps by powers of ten. It's the forward rate alone, in the high-pressure limit, so a small molecule at a reactor's pressure can be far slower, and a surface far faster. The rates aren't checked against measurements, and an error of 10 kJ/mol changes one 8-fold at 300 °C. The methods share their entropies, whose error can be tenfold too, and isn't in the spread.", "200 °C": {"log10_of_the_rate_per_s": {"PBE0-D3(BJ)": -27.5, "r²SCAN-D4": -27.9, "ωB97M(2)": -33.1, "CCSD(T)": -31.3}, "spread_across_methods_in_powers_of_ten": 6.0, "in_ωB97M-V": {"set_by": "the products' parting", "ΔH_kJ_per_mol": 436, "log10_of_the_prefactor_of_exp(−ΔH/RT)_per_s": 21.1}}, "300 °C": {"log10_of_the_rate_per_s": {"PBE0-D3(BJ)": -19.0, "r²SCAN-D4": -19.4, "ωB97M(2)": -23.7, "CCSD(T)": -22.2}, "spread_across_methods_in_powers_of_ten": 5.0, "in_ωB97M-V": {"set_by": "the products' parting", "ΔH_kJ_per_mol": 435, "log10_of_the_prefactor_of_exp(−ΔH/RT)_per_s": 21.0}}, "400 °C": {"log10_of_the_rate_per_s": {"PBE0-D3(BJ)": -13.1, "r²SCAN-D4": -13.5, "ωB97M(2)": -17.1, "CCSD(T)": -15.8}, "spread_across_methods_in_powers_of_ten": 4.2, "in_ωB97M-V": {"set_by": "the products' parting", "ΔH_kJ_per_mol": 434, "log10_of_the_prefactor_of_exp(−ΔH/RT)_per_s": 20.9}}}, "species": [{"species": "RhCp(chd)", "name": "(1,3-cyclohexadiene)(cyclopentadienyl)rhodium", "formula": "C11H13Rh", "spin": "singlet", "spins_tried": ["singlet", "triplet"], "starts_relaxed": {"by the learned potential": 54, "by DFT, until clearly higher": 4}, "in_PBE0-D3(BJ)": {"bonds_to_the_centre": [{"ligand": "Cp", "count": 1, "binds": "by 5 of its 5 possible donor atoms", "distances_Å": {"Rh–C": [2.205, 2.206, 2.224, 2.23, 2.275]}, "sum_of_those_bonds'_orders": 1.14, "ligand's_intrinsic_charge_e": -0.39}, {"ligand": "chd", "count": 1, "binds": "by 4 of its 4 possible donor atoms", "distances_Å": {"Rh–C": [2.087, 2.087, 2.122, 2.123]}, "sum_of_those_bonds'_orders": 1.85, "ligand's_intrinsic_charge_e": -0.3}], "angles_degrees": {"Cp–Rh–chd": [176]}, "centre's_charge_e": {"intrinsic": 0.69, "Bader": 0.47}, "dipole_moment_D": 0.32, "highest_filled_level_eV": -5.61, "orbital_gap_eV": 5.35, "zero_point_energy_kJ_per_mol": 550.3, "entropy_at_298_K_J_per_mol_K": 422, "strongest_harmonic_infrared_bands_[cm⁻¹,km/mol]": [[804, 48], [821, 28], [3024, 120], [3092, 31], [3150, 37]], "atoms_Å": "Rh 0.000 0.000 0.000; C 0.489 -1.658 1.371; C 1.690 -0.921 1.125; C 1.522 0.384 1.647; C 0.206 0.480 2.162; C -0.426 -0.795 2.012; H 0.316 -2.691 1.114; H 2.582 -1.309 0.658; H 2.252 1.178 1.621; H -0.234 1.350 2.624; H -1.423 -1.050 2.334; C -2.542 -0.173 -1.603; C -1.579 -1.137 -2.296; C -0.151 -0.774 -1.971; C 0.282 0.584 -1.984; C -0.615 1.480 -1.337; C -1.774 0.848 -0.800; H -3.184 0.336 -2.332; H -3.212 -0.717 -0.934; H -1.765 -2.163 -1.973; H -1.725 -1.127 -3.383; H 0.591 -1.515 -2.256; H 1.257 0.903 -2.329; H -0.358 2.517 -1.163; H -2.372 1.446 -0.119"}}, {"species": "Rh(chd)", "name": "(1,3-cyclohexadiene)rhodium", "formula": "C6H8Rh", "spin": "doublet", "⟨S²⟩_in_ωB97M-V": 0.755, "spins_tried": ["doublet", "quartet"], "starts_relaxed": {"by the learned potential": 46, "by DFT, until clearly higher": 4}, "in_PBE0-D3(BJ)": {"bonds_to_the_centre": [{"ligand": "chd", "count": 1, "binds": "by 4 of its 4 possible donor atoms", "distances_Å": {"Rh–C": [2.072, 2.079, 2.203, 2.205]}, "sum_of_those_bonds'_orders": 1.9, "ligand's_intrinsic_charge_e": -0.29}], "centre's_charge_e": {"intrinsic": 0.29, "Bader": 0.18}, "centre's_intrinsic_spin_population": 0.74, "dipole_moment_D": 0.77, "highest_filled_level_eV": -4.25, "orbital_gap_eV": 2.66, "zero_point_energy_kJ_per_mol": 323.4, "entropy_at_298_K_J_per_mol_K": 352, "strongest_harmonic_infrared_bands_[cm⁻¹,km/mol]": [[531, 41], [774, 55], [3003, 23], [3021, 85], [3080, 32]], "atoms_Å": "Rh 0.000 0.000 0.000; C 2.684 0.021 -1.193; C 1.985 1.259 -1.789; C 0.889 1.800 -0.906; C 0.988 1.754 0.490; C 1.677 0.617 1.064; C 2.171 -0.345 0.176; H 3.765 0.197 -1.134; H 2.563 -0.839 -1.857; H 2.721 2.053 -1.966; H 1.568 1.022 -2.771; H 0.268 2.577 -1.341; H 0.483 2.468 1.130; H 1.688 0.470 2.138; H 2.562 -1.265 0.599"}}, {"species": "Cp", "name": "cyclopentadienyl radical", "formula": "C5H5", "smiles": "[CH]1C=CC=C1", "spin": "doublet", "⟨S²⟩_in_ωB97M-V": 0.767}], "notes_on_the_results": {"doubts": ["ωB97M-V's reaction energy is 38 kJ/mol below CCSD(T)'s 491 (both electronic), so the main value is unsure.", "The reaction energy by ωB97M(2) lies 47 kJ/mol outside the range of ωB97M-V, PBE0-D3(BJ) and r²SCAN-D4. Either side may be wrong, as where one determinant describes a species badly.", "In PBE0-D3(BJ), Rh(chd) keeps 1 stray imaginary mode, of up to 51i cm⁻¹, which pushing the atoms that way didn't remove."]}, "run_times": ["search over shapes, conformers and spins, with the learned potential OrbMol-v2, 3 runs (10 to 25 atoms): 20 to 203 s each on 4 vCPUs (AMD EPYC).", "PBE0-D3(BJ) relaxations and vibrations, in the DFT code (25 atoms): 451 s on 16 vCPUs (AMD EPYC).", "single points in four functionals, with PBE0's charges and bond orders, in the DFT code (25 atoms): 148 s on 16 vCPUs (AMD EPYC).", "PBE0-D3(BJ) relaxations and vibrations, in the DFT code (15 atoms): 590 s on 8 vCPUs (AMD EPYC).", "single points in four functionals, with PBE0's charges and bond orders, in the DFT code (15 atoms): 250 s on 8 vCPUs (AMD EPYC).", "PBE0-D3(BJ) relaxations and vibrations, in the DFT code (10 atoms): 28 s on 4 vCPUs (AMD EPYC).", "single points in four functionals, with PBE0's charges and bond orders, in the DFT code (10 atoms): 54 s on 4 vCPUs (AMD EPYC).", "PBE0 single points without and with spin–orbit coupling, in the DFT code (25 atoms): 25 s on 8 vCPUs (AMD EPYC).", "CCSD(T) in a triple-zeta basis, and MP2 in a quadruple-zeta one, in the DFT code (25 atoms): 45 s on one H200.", "PBE0 single points without and with spin–orbit coupling, in the DFT code, 2 runs (10 to 15 atoms): 14 to 97 s each on 4 vCPUs (AMD EPYC).", "CCSD(T) in a triple-zeta basis, and MP2 in a quadruple-zeta one, in the DFT code, in which at least one calculation stopped for want of memory (15 atoms): 327 s on 16 vCPUs (AMD EPYC).", "CCSD(T) in a triple-zeta basis, and MP2 in a quadruple-zeta one, in the DFT code (15 atoms): 685 s on 32 vCPUs (AMD EPYC).", "CCSD(T) in a triple-zeta basis, and MP2 in a quadruple-zeta one, in the DFT code (10 atoms): 66 s on 8 vCPUs (AMD EPYC).", "PBE0-D3(BJ) single points of the two unrelaxed fragments, in the DFT code (15 atoms): 14 s on 8 vCPUs (AMD EPYC)."]}